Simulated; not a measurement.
{"subject": "Diffusion of one Ir adatom on Ir(111) with Pb in a quarter of its top layer", "series": ["Ir adatoms on Ir(111), with a solute in a quarter of its top layer, in which the solute changes"], "substrate": "The cell has Ir₆₀Pb₄ and one adatom, in 10.84 × 10.84 Å at 60°, and is 22.1 Å high. It was cut from the fcc crystal (a = 3.834 Å in r²SCAN+rVV10), with close-packed rows along x, and its lowest 32 atoms are held. The added element's arrangement is a chosen model, p(2×2), and wasn't compared with others, such as mixed, clustered or misfitted ones. The clean slab was relaxed in each semilocal method, also from one random shake, which found nothing lower by over 0.02 eV. No other reconstruction was tried, whatever the real face does.", "method": {"r²SCAN+rVV10": "Plane-wave PAW in the DFT code, with a cutoff of 570 eV (the middle of a smooth one), 3 × 3 k-points centred on Γ, Gaussian smearing of 0.15 eV extrapolated to zero, and a dipole correction. Spin is collinear, with a free moment. Each site and saddle is converged to 0.03 eV/Å on DFT's own forces, and each saddle's DFT curvature along its path is negative or nearly zero, unless a doubt says otherwise. Forces had an SCF tolerance of 1e-6 eV an atom, which is looser than the default. Each energy had the default, and the program's search for lower electronic states.", "PBEsol": "Converged in the same way at its own lattice constant (-0.1%), with a cutoff of 420 eV. Its points began at r²SCAN+rVV10's, and it had no search of its own for other sites or paths.", "RPBE": "Converged in the same way at its own lattice constant (+1.4%), with a cutoff of 420 eV. Its points began at r²SCAN+rVV10's, and it had no search of its own for other sites or paths.", "search": "The learned potential PET-MAD-S v1.6.0 and then PET-OMAD-S v1.0.0, corrected to this case's 54 r²SCAN+rVV10 points, proposed the structures. From 11 unlike places it found 2 sites and traced 1 path between sites, and 5 exchanges with one surface atom, of which DFT followed the lowest if it came within about 0.6 eV of the hops. Every energy here is DFT's, but which sites a saddle joins, and the stability of each point in other directions, rest on that corrected potential.", "left_out": "The energies have no zero-point or thermal part, and no spin–orbit coupling. The cell is neutral, and the surface has no defects but those named."}, "known_errors": ["No measurement on a strained, capped, alloyed or partly covered metal was compared. Against 87 measured barriers on flat faces, mostly of metals, r²SCAN+rVV10's median error is 26% (0.08 eV), more often too high than too low, which misses our mark of 20%. Between cases that share an adatom or a substrate and differ by over 0.1 eV, it has the right order in 169 of 186 pairs, with a mean error of 47% of the mean difference. The measurements have errors too, and those of different laboratories sometimes differ severalfold. On the 67 that all three have, the median errors are 25% in r²SCAN+rVV10, 26% in PBEsol and 19% in RPBE.", "Against 26 measured adsorption energies of metal atoms, nearly all on metals, r²SCAN+rVV10's median error is 26% (0.53 eV; always guessing the measured median gives 15%), and it binds too strongly in 21. That misses our mark of 10%.", "A harder search from other starts, begun on another potential, was made for 24 random cases of this sort. It changed none of 31 barriers by over 0.03 eV, and 2 more had a value in only one of the searches. Rearranged structures are only met by chance, and it met one over 0.1 eV below the usual search's lowest in 1 of those cases. In one its lowest site was 1.6 eV (20%) higher.", "In 15 random cases on flat metals, two more layers with a finer k-mesh and more vacuum changed barriers by a mean of 0.01 eV (2% of their mean size) and at most 0.03 eV, and adsorption energies by a mean of 0.04 eV (1% or less of their mean size) and at most 0.14 eV. In 1 case the larger cell gave no barrier. In one more the two cells' lowest sites were unlike structures, 2.8 eV apart.", "In 11 random cases on flat metals, a wider cell changed barriers by a mean of 0.01 eV (3% of their mean size) and at most 0.07 eV, and adsorption energies by a mean of 0.04 eV (1% of their mean size) and at most 0.11 eV. In one more the two cells' lowest sites were unlike structures, 1.1 eV apart."], "meanings": "An adsorption energy is from the clean slab and the free atom, and is negative where the atom binds. A barrier for hopping is the highest saddle on the lowest route that was found from the adatom's lowest site to a copy of it, less that site's energy. A structure counts as rearranged, and not as a site, if an atom of the slab has left its place, or if the adatom lies over 2 Å below where it would touch the slab from above (by covalent radii). In an exchange the adatom takes a surface atom's place, and that atom becomes the adatom. Its barrier also counts from the lowest site.", "doubts": ["Some of these results are doubtful; see the notes after them."], "energies_eV": {"barrier for exchange with a surface atom": {"r²SCAN+rVV10": 0.559, "PBEsol": 0.686, "RPBE": 0.585}, "adsorption energy": {"r²SCAN+rVV10": -5.302, "PBEsol": -6.035, "RPBE": -4.717}, "energy after an exchange, from the adatom's lowest site": {"r²SCAN+rVV10": -2.849}, "adsorption energy in the rearranged structure": {"r²SCAN+rVV10": -8.091}}, "not_found": ["r²SCAN+rVV10 has no barrier for hopping in the easiest direction, as it didn't converge on a saddle at the top of the path."], "agreement_between_methods": ["The adsorption energy spans 1.318 eV among these 3 methods, or 25% of their mean size.", "They agree on the sign of each energy that more than one of them gives."], "routes_in_r²SCAN+rVV10": {"barrier for exchange with a surface atom": "On the corrected potential the Pb atom that is pushed out ends 4.5 Å from where the adatom was."}, "sites_and_saddles_in_r²SCAN+rVV10": {"lowest site": {"place": "an fcc hollow (above no atom of the second layer)", "nearest_neighbours_A": "3 Ir at 2.49", "height_over_the_clean_slab's_outermost_atom_A": 0.94, "most_displaced_atom_of_the_slab": "Pb, by 0.18 Å", "adatom's_Bader_charge_e": -0.31, "adatom's_Hirshfeld_moment_muB": 0.51, "cell's_moment_muB": 0.6, "change_in_the_work_function_eV": -0.14, "atoms_around_the_adatom_A": "Ir 0.00 0.00 0.00; Ir 0.00 1.61 -1.90; Ir -1.40 -0.81 -1.90; Ir 1.40 -0.81 -1.90; Pb -2.76 1.59 -0.77; Pb 2.77 1.59 -0.77; Pb 0.00 -3.20 -0.77"}, "saddle of the exchange": {"energy_over_the_lowest_site_eV": 0.559, "nearest_neighbours_A": "1 Ir at 2.39, 1 Ir at 2.41, 1 Pb at 2.59", "height_over_the_clean_slab's_outermost_atom_A": 0.58, "most_displaced_atom_of_the_slab": "Pb, by 1.48 Å, with its neighbours 1 Ir at 2.59, 1 Ir at 2.70, 1 Ir at 2.72 Å", "adatom's_Bader_charge_e": -0.28, "adatom's_Hirshfeld_moment_muB": 0.0, "change_in_the_work_function_eV": 0.05, "adatom's_rough_share_of_the_motion_along_the_path": 0.47, "atoms_around_the_adatom_A": "Ir 0.00 0.00 0.00; Ir -1.34 1.16 -1.60; Ir 1.59 0.90 -1.58; Pb 0.24 -2.55 0.35; Ir -2.25 -1.37 -1.54; Ir 2.92 -1.45 -1.60; Ir 0.25 3.33 -1.60; Ir 0.24 0.16 -3.76"}, "end of the exchange": {"energy_over_the_lowest_site_eV": -2.849, "nearest_neighbours_A": "1 Ir at 2.62, 1 Ir at 2.63, 2 Ir at 2.68, 3 Ir at 2.72, 2 Ir at 2.73, 1 Pb at 2.76", "height_over_the_clean_slab's_outermost_atom_A": -0.96, "most_displaced_atom_of_the_slab": "Pb, by 2.01 Å, with its neighbours 1 Ir at 2.76, 1 Ir at 2.80, 1 Ir at 2.81 Å", "place": "in the place of the atom that it pushed out", "adatom's_Bader_charge_e": -0.13, "adatom's_Hirshfeld_moment_muB": 0.0, "change_in_the_work_function_eV": -0.07, "atoms_around_the_adatom_A": "Ir 0.00 0.00 0.00; Ir -1.33 2.26 -0.05; Ir 1.33 2.26 -0.05; Ir 2.68 -0.03 -0.04; Ir -2.68 -0.03 -0.04; Ir 1.36 -0.83 -2.21; Ir -1.36 -0.83 -2.21; Ir 1.36 -2.36 -0.02; Ir -1.36 -2.36 -0.02; Ir 0.00 1.55 -2.25; Pb 0.00 -1.54 2.29; Ir 2.73 1.53 -2.19; Ir -2.73 1.53 -2.19; Ir 0.00 -3.17 -2.17"}, "other site 1": {"energy_over_the_lowest_site_eV": 0.02, "place": "an hcp hollow (above an atom of the second layer)", "nearest_neighbours_A": "2 Ir at 2.47, 1 Ir at 2.48", "height_over_the_clean_slab's_outermost_atom_A": 0.87, "most_displaced_atom_of_the_slab": "Pb, by 0.21 Å", "adatom's_Bader_charge_e": -0.3, "adatom's_Hirshfeld_moment_muB": 0.8, "cell's_moment_muB": 1.33, "change_in_the_work_function_eV": -0.13, "atoms_around_the_adatom_A": "Ir 0.00 0.00 0.00; Ir 1.41 0.82 -1.85; Ir -0.01 -1.64 -1.85; Ir -1.43 0.82 -1.85; Pb 2.79 -1.62 -0.68; Pb -0.01 3.23 -0.68; Pb -2.81 -1.62 -0.69; Ir -0.01 0.00 -4.02"}, "rearranged structure": {"energy_over_the_lowest_site_eV": -2.789, "nearest_neighbours_A": "2 Ir at 2.62, 2 Ir at 2.67, 2 Ir at 2.71, 1 Ir at 2.74, 2 Ir at 2.75, 1 Pb at 2.75", "height_over_the_clean_slab's_outermost_atom_A": -0.97, "most_displaced_atom_of_the_slab": "Pb, by 1.98 Å, with its neighbours 1 Ir at 2.75, 2 Ir at 2.81 Å", "adatom's_Bader_charge_e": -0.13, "adatom's_Hirshfeld_moment_muB": 0.0, "change_in_the_work_function_eV": -0.07, "atoms_around_the_adatom_A": "Ir 0.00 0.00 0.00; Ir -1.33 -2.26 -0.04; Ir 1.33 -2.26 -0.04; Ir -2.67 0.04 -0.04; Ir 2.67 0.04 -0.04; Ir 1.37 -0.73 -2.23; Ir -1.37 -0.73 -2.23; Ir 0.00 1.64 -2.20; Ir -1.36 2.38 -0.01; Ir 1.36 2.38 -0.01; Pb 0.00 1.52 2.29; Ir 0.00 -3.10 -2.19; Ir -2.72 1.62 -2.18; Ir 2.72 1.62 -2.18"}}, "clean_surface": {"work_function_eV": {"r²SCAN+rVV10": 4.31, "PBEsol": 4.3, "RPBE": 3.99}}, "free_atom": {"moment_muB": {"r²SCAN+rVV10": 3.0, "PBEsol": 3.0, "RPBE": 3.0}}, "notes_on_the_results": {"doubts": ["r²SCAN+rVV10 converged on a lower minimum than the one given, which the search's last paths don't include, so it may have missed a lower site.", "The search met a structure in which the atom has gone beneath the surface, or displaced or reacted with its atoms, and which is 2.79 eV lower in r²SCAN+rVV10. So any barriers are those of a metastable adatom, and the barrier to that structure, which wasn't calculated, may be lower.", "In r²SCAN+rVV10 a path between sites that is lower than the hop leads down into a rearranged structure, on the corrected potential. It wasn't counted as a hop, so the atom may well sink or react before it hops, and no rates are given.", "For the saddle of the exchange, the program warned in r²SCAN+rVV10 that it couldn't confirm the electronic state as the lowest."]}, "run_times": ["r²SCAN+rVV10 relaxation of a bulk metal in the DFT code (1 atoms): 12 s on 8 vCPUs (AMD EPYC).", "r²SCAN+rVV10 relaxation of a clean slab (64 atoms): 1,745 s on 16 vCPUs (Intel Xeon).", "search for sites and paths on the learned potential PET-MAD-S v1.6.0 (65 atoms): 336 s on 8 vCPUs (Intel Xeon).", "r²SCAN+rVV10 single points that steer the search in the DFT code, 10 runs (65 atoms): 137 to 649 s each on 16 vCPUs (AMD EPYC, Intel Xeon).", "search for sites and paths on the learned potential PET-OMAD-S v1.0.0, corrected to the DFT points so far, 5 runs (65 atoms): 135 to 380 s each on 8 vCPUs (AMD EPYC, Intel Xeon).", "r²SCAN+rVV10 points that settle a minimum, and its search for lower states, in the DFT code, 6 runs (65 atoms): 555 to 1,176 s each on 16 vCPUs (AMD EPYC).", "r²SCAN+rVV10 points that settle a saddle, and its search for lower states, in the DFT code, 4 runs (65 atoms): 1,083 to 2,174 s each on 16 vCPUs (AMD EPYC, Intel Xeon).", "r²SCAN+rVV10 single point of a clean slab, with the search for lower states, in the DFT code (64 atoms): 1,080 s on 16 vCPUs (Intel Xeon).", "r²SCAN+rVV10 states of a free atom in the DFT code (1 atoms): 242 s on 8 vCPUs (AMD EPYC).", "PBEsol relaxation of a bulk metal in the DFT code (1 atoms): 8 s on 8 vCPUs (AMD EPYC).", "PBEsol relaxation of a clean slab, 2 runs (64 atoms): 27 to 191 s each on 16 vCPUs (AMD EPYC, Intel Xeon).", "PBEsol single point of a clean slab, with the search for lower states, in the DFT code (64 atoms): 160 s on 16 vCPUs (AMD EPYC).", "PBEsol states of a free atom in the DFT code (1 atoms): 30 s on 8 vCPUs (AMD EPYC).", "PBEsol points that settle a minimum, and its search for lower states, in the DFT code (65 atoms): 354 s on 16 vCPUs (AMD EPYC).", "PBEsol points that settle a saddle, and its search for lower states, in the DFT code (65 atoms): 764 s on 16 vCPUs (Intel Xeon).", "RPBE relaxation of a bulk metal in the DFT code (1 atoms): 9 s on 8 vCPUs (AMD EPYC).", "RPBE relaxation of a clean slab, 2 runs (64 atoms): 33 to 333 s each on 16 vCPUs (Intel Xeon).", "RPBE single point of a clean slab, with the search for lower states, in the DFT code (64 atoms): 313 s on 16 vCPUs (Intel Xeon).", "RPBE states of a free atom in the DFT code (1 atoms): 49 s on 8 vCPUs (AMD EPYC).", "RPBE points that settle a minimum, and its search for lower states, in the DFT code (65 atoms): 456 s on 16 vCPUs (AMD EPYC).", "RPBE points that settle a saddle, and its search for lower states, in the DFT code (65 atoms): 712 s on 16 vCPUs (Intel Xeon)."]}